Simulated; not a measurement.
{"formula": "Sr2BiV3O11", "space_group": "P-1", "property": "point defect", "of": {"defect": "Sr on Bi's site"}, "method": {"name": "HSE06 supercell at one k-point, with the atoms held where r²SCAN left them after a search in PBEsol, and corrected for its size", "program": "VASP 6.6.1, with our DFT code for the band gap and the permittivities, and pydefect 0.10.1 for the correction"}, "notes": ["Charges from +1 to −1 were calculated, in a supercell of 68 atoms whose images lie 9.7 Å apart. There, at one mean-value k-point, away from Γ, VASP relaxed nine defect structures with PBEsol, and then, with r²SCAN, the best at each charge that the defect held. A relaxation stops, often at its first step in the second functional, once it is predicted to gain under 4 meV more in the first or 8 meV in the second, and that gain is counted. One that runs out of steps may have up to 50 meV left. The size correction (after Kumagai and Oba) uses a static permittivity of 12.8 to 20.0 by axis.", "This Sr has no valence electron left to give once the defect's charge is −1, so at +1 the further holes are on the host's atoms. Only the nearest neighbours are listed, so longer bonds may be left out.", "In such a compound of Bi and V, HSE06's gap may be too wide as well as too narrow, and the levels' depths err with it."], "caution": "Some of these results are doubtful; see the notes after them.", "values": {"host_band_gap_eV": 4.05, "stable_charges": null, "transition_levels": [{"charges": "+1/-1", "above_valence_band_eV": null, "below_conduction_band_eV": null}]}, "structure": {"cell": {"a": 6.984, "b": 7.009, "c": 10.225, "alpha": 98.87, "beta": 95.76, "gamma": 92.54}, "sites": [["Sr", "2i", 0.147, 0.2543, 0.4761], ["Sr", "2i", 0.1583, 0.6079, 0.8646], ["Bi", "2i", 0.3468, 0.076, 0.1406], ["V", "2i", 0.1392, 0.1114, 0.8351], ["V", "2i", 0.3423, 0.7634, 0.5391], ["V", "2i", 0.3683, 0.5769, 0.237], ["O", "2i", 0.0451, 0.0578, 0.2327], ["O", "2i", 0.084, 0.2584, 0.9726], ["O", "2i", 0.1634, 0.4655, 0.2633], ["O", "2i", 0.1861, 0.9139, 0.489], ["O", "2i", 0.2002, 0.2576, 0.7301], ["O", "2i", 0.1998, 0.6041, 0.5986], ["O", "2i", 0.3276, 0.7493, 0.1375], ["O", "2i", 0.3285, 0.9719, 0.8927], ["O", "2i", 0.4686, 0.1264, 0.3506], ["O", "2i", 0.4734, 0.6596, 0.4055], ["O", "2i", 0.4926, 0.4026, 0.1561]], "relaxed_in": "r²SCAN", "starting_structure": "a calculated one from the Materials Project"}, "ground_state": {"method": "r²SCAN", "program": "our DFT code", "energy_above_hull_meV_per_atom": 0, "magnetic_order": "none"}, "notes_on_the_results": {"notes": ["VASP then ran HSE06 on two of the defect's structures and on the perfect cell, with the atoms held. Those are the states that were stable in r²SCAN or might become so, and the hybrid hasn't tested any other charge. The valence-band top is the perfect cell's highest level, moved by r²SCAN's step from its k-point to the true top, and the gap of 4.0 eV is HSE06's by our DFT code. These values leave out spin–orbit coupling, which narrows the ground state's gap by 0.09 eV.", "The study in r²SCAN has these doubts. At a charge of +1, but for the move of the valence-band top to HSE06's, holes are bound hardly more deeply than in the perfect crystal, if at all, and may lie on the host. So that charge isn't counted. Whether a charge more positive than 0 is stable isn't known, since that turns on an energy that this method can't give. The hybrid ran only on its structures, so a level beside a charge of +1 isn't settled here either.", "As the Fermi level rises through the gap, the defect's charge seems to go from +1 to −1. (+1/−1) isn't settled: at a charge of 0, the search for a trapped hole found only one that has at most a quarter of its orbital on any one atom, and whose depth this method can't give. Such a carrier can still be a small polaron that one atom shares with its neighbours. By r²SCAN or r²SCAN+rVV10, with the self-interaction taken out, most that we examined had over two thirds of their orbital on seven atoms. Whatever that state's energy, the charges +1 and −1 cross 0.96 eV above the valence-band top and 3.08 eV below the conduction-band bottom, so the acceptor level is at least that deep. The charge of +1 may not be stable at all, since the state at a charge of 0 may lie lower.", "Counting from the valence-band top, the study from r²SCAN's energies, in the same gap, has (+1/−1) unsettled at 0.94 eV. Not all of that study's levels are settled.", "At a charge of −1, it has 7 O at 2.40 to 2.70 Å, where Bi had 7 O at 2.20 to 2.86 Å. At a charge of +1, it has 7 O at 2.40 to 2.77 Å, where Bi had 7 O at 2.20 to 2.86 Å.", "The remaining notes are on the crystal's structure and ground state.", "Without spin–orbit coupling, a wide gap in r²SCAN of an oxide of Bi is typically within about 10% of the measured edge of absorption."], "on_the_method": {"known_error": "This sort of defect wasn't checked systematically, but donors' levels deeper than 0.1 eV were 0.3 eV from measured ones on average, and anion vacancies' 0.5 eV."}}, "run_times": {"this_property": ["Our DFT code, r²SCAN single point (34 atoms, 24 k-points): 10 s on 16 vCPUs (AMD EPYC).", "Our DFT code, HSE06 single point with band energies (34 atoms, 12 k-points, bands at 2 k-points): 3.6 min on 16 vCPUs (AMD EPYC).", "Our DFT code, r²SCAN single point with band energies (34 atoms, 40 k-points, bands at 4 k-points): 15 s on 16 vCPUs (AMD EPYC).", "Our DFT code, r²SCAN DFPT Γ-point phonons, permittivity and Born charges with their ground state (34 atoms, 24 k-points, further k-points of its own for the field's response): 2.3 min on 16 vCPUs (Intel Xeon).", "pydefect, finite-size charge corrections, 17 runs: 2 to 5 s each on 4 vCPUs, summing to 53 s.", "Its runs, timed or not, include those on the perfect crystal, and the semilocal search for the defect's structures."]}}